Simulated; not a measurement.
{"material": "amorphous Ta₅₆Si₃₄Hf₁₀ oxide", "family": "amorphous high-κ oxides", "design": {"base": "Ta", "second": "Si", "second_percent": 34, "third": "Hf", "third_percent": 10, "fourth": null, "fourth_percent": 0, "nitrogen": 0}, "nominal_atomic_percent": {"Hf": 3.05, "O": 69.51, "Si": 10.37, "Ta": 17.07}, "method": "The learned potential PET-MAD-S 1.6 cooled 6 melts of about 100 atoms (starting temperature 4100 to 4500 K) at 90 to 99 K/ps, with its pressure corrected to DFT's, to 45% of their starting temperature, and then to 300 K in a few ps. r²SCAN+rVV10 then relaxed each glass's atoms and volume at 0 K. Springs kept the hot anions from pairing. So fast a quench leaves more disorder than a real glass has, and the composition may really crystallise or unmix. VASP then calculated the cells in r²SCAN+rVV10 at one k-point, without spin. A cell counts as relaxed if no force is over 0.15 eV/Å. A learned potential proposes how the ions follow a strain or a field, and directions in which it slides are pinned. That can leave one cell's modulus a fifth too high. The moduli are Voigt's averages, an upper bound. Neighbours are counted within 1.32 times the cation's usual distance to its three nearest anions, and their means are over the cations. The mean bond length averages each kind of bond's median. The formation energy is from the elements' crystals and molecules, whose runs had their own cutoff and k-meshes, with no correction. The electrons' responses are plain r²SCAN's. The spectrum is of independent electrons on a finer mesh, with the empty bands raised by HSE06's shift. Tauc's line is fitted where α is 30,000 to 200,000 per cm, and no gap is given where it ends well below the cells' lowest transitions. The index is at 633 nm, from ε∞ in a finite field, with that spectrum's dispersion.", "check_against_measurements": {"summary": "Against measurements on dense films and bulk glasses of oxides and oxynitrides, this method's mean error, and its root-mean-square error in a change, were: density 1% low and 5% (45 cases); Young's modulus 18% low and 21% (29 cases); index 1% high and 3% (34 cases); dielectric constant κ 3% low and 37% (76 cases); Tauc gap 13% low and 23% (31 cases, and 1 with no value). Over amorphous materials of all sorts, they were 1% high and 2% for 50 bond lengths, and 1% high and 13% for 53 coordination numbers. No formation energy or thermal conductivity was compared.", "properties": {"density": {"bar": "met", "least_change_taken_as_resolved": "12%"}, "Young's modulus": {"bar": "missed, with an error in a change of 21% (23% among films), against a bar of 11% and 64% for predicting no change", "least_change_taken_as_resolved": "26%"}, "refractive index": {"bar": "missed, with an error in a change of 4.1% among films, against a bar of 3.5% and 19% for predicting no change", "least_change_taken_as_resolved": "7%"}, "dielectric constant κ": {"bar": "missed, with an error in a change of 37% (45% among films), against a bar of 15% and 90% for predicting no change", "least_change_taken_as_resolved": "57%"}, "Tauc gap": {"bar": "missed, with an error in a change of 23%, against a bar of 9% and 39% for predicting no change", "least_change_taken_as_resolved": "26%"}, "mean bond length": {"bar": "missed, with an error in a change of 2.7% among films, against a bar of 2% and 22% for predicting no change", "least_change_taken_as_resolved": "4%"}, "mean coordination number": {"bar": "missed, with an error in a change of 13% (15% among films), against a bar of 10% and 69% for predicting no change", "least_change_taken_as_resolved": "17%"}}}, "density_g_per_cm3": {"mean": 5.825, "standard_error": 0.156, "cells": 6}, "youngs_modulus_gpa": {"mean": 80.944, "standard_error": 8.88, "cells": 5}, "refractive_index": {"mean": 1.891, "standard_error": 0.027, "cells": 4}, "static_dielectric_constant": {"mean": 11.619, "standard_error": 0.685, "cells": 4}, "tauc_gap_ev": {"mean": 4.944, "standard_error": 0.052, "cells": 4}, "mean_coordination": {"mean": 5.082, "standard_error": 0.081, "cells": 6}, "mean_bond_length_angstrom": {"mean": 1.873, "standard_error": 0.008, "cells": 6}, "formation_energy_ev_per_atom": {"mean": -3.052, "standard_error": 0.009, "cells": 6}, "reuss_lower_bound_on_youngs_modulus_gpa": 68.194, "neighbours": {"Hf": {"O": {"number": 5.737, "median_distance_angstrom": 2.06}}, "O": {"Hf": {"number": 0.261, "median_distance_angstrom": 2.06}, "Si": {"number": 0.595, "median_distance_angstrom": 1.621}, "Ta": {"number": 1.374, "median_distance_angstrom": 1.946}}, "Si": {"O": {"number": 4.0, "median_distance_angstrom": 1.621}}, "Ta": {"O": {"number": 5.618, "median_distance_angstrom": 1.946}}}, "spectrum": {"note": "Near and below the gap it includes the defect states that so fast a quench leaves.", "photon_energy_ev": [3.9, 4.4, 4.9, 5.4, 5.9, 6.4, 6.9, 7.4, 7.9], "epsilon_2": [0.0, 0.0, 0.028, 0.389, 1.498, 2.939, 3.707, 3.898, 3.645]}, "notes_on_the_results": {"remarks": ["Cell 1 gave no elastic constants. They came out unstable, which this method's noise can cause.", "HSE06's highest filled and lowest empty levels at Γ, which may be a defect's, lie 4.86, 4.93, 4.79, 4.83 eV apart in the cells. It puts the six levels on each side of the gap 1.10 eV further apart, on average, than r²SCAN does.", "Tauc's line is fitted to the cells' mean r²SCAN spectrum of independent electrons, raised by that much, where α is 30,000 to 200,000 cm⁻¹. α first reaches 10,000 cm⁻¹ at 5.15 eV and 100,000 cm⁻¹ at 5.65 eV.", "The cells' own indices are 1.895, 1.837, 1.963, 1.867, and those cells' mean density is 5.983 g/cm³."]}, "run_times": ["melt and quench on the learned potential PET-MAD-S 1.6 (with VASP's single points, to correct its pressure), 6 runs (98 to 102 atoms): 7,074 to 8,466 s each on 4 vCPUs (AMD EPYC).", "r²SCAN+rVV10 relaxation in VASP, 6 runs (98 to 102 atoms): 439 to 2,203 s each on 16 vCPUs (AMD EPYC).", "r²SCAN response to a field in VASP, 4 runs (98 to 102 atoms): 2,095 to 3,814 s each on 16 vCPUs (AMD EPYC).", "r²SCAN+rVV10 force constants in VASP, 4 runs (98 to 102 atoms): 851 to 990 s each on 16 vCPUs (AMD EPYC).", "r²SCAN+rVV10 elastic constants in VASP, with no result: 1,662 s on 16 vCPUs (AMD EPYC).", "HSE06 levels in VASP, 4 runs (98 to 102 atoms): 224 to 435 s each on 16 vCPUs (AMD EPYC).", "r²SCAN optical spectrum in VASP, 4 runs (98 to 102 atoms): 825 to 1,119 s each on 16 vCPUs (AMD EPYC).", "r²SCAN+rVV10 elastic constants in VASP, 5 runs (98 to 102 atoms): 1,368 to 1,551 s each on 16 vCPUs (AMD EPYC)."]}